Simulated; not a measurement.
{"formula": "BaLaGaSe4", "space_group": "P2_1/m", "property": "dielectric response", "method": {"name": "r²SCAN perturbation theory for the field, and r²SCAN+rVV10 finite displacements for the vibrations, at 0 K", "program": "dft", "known_error": "In our tests against measurements, in r²SCAN, electronic permittivities of main-group and closed-shell compounds were typically 4% too high (65 crystals)."}, "notes": ["The indices and the reflectance, at normal incidence, hold well below the gap and above the vibrations, and the polarisability is by Clausius and Mossotti's relation. A single permittivity is a mean over directions, and the single index and the reflectance follow from the mean electronic permittivity. The principal indices are listed lowest first, and the birefringence is their spread.", "Tensors have x along a and y in the plane of a and b, and a Born tensor is that of the atom at its site's listed position, with a row for each direction of the field. An element's sites are numbered in the structure's order.", "The listed frequencies are harmonic, at Γ and transverse, with each degenerate set given once, and a negative one is imaginary. Stability away from Γ wasn't calculated.", "The remaining notes are on the crystal's structure and ground state.", "The gap in r²SCAN+rVV10 is typically 20 to 30% too narrow, by our tests."], "caution": "Some of these results are doubtful; see the notes after them.", "structure": {"cell": {"a": 6.893, "b": 6.963, "c": 8.813, "beta": 108.02}, "sites": [["Ba", "2e", 0.2458, 0.25, 0.437], ["La", "2e", 0.2677, 0.25, 0.9431], ["Ga", "2e", 0.7225, 0.25, 0.8134], ["Se", "2e", 0.915, 0.25, 0.631], ["Se", "2e", 0.9238, 0.25, 0.0869], ["Se", "4f", 0.4877, 0.5116, 0.7649]], "relaxed_in": "r²SCAN+rVV10", "starting_structure": "a calculated one from the Alexandria database"}, "values": {"static_permittivity": null, "electronic_permittivity": 6.14, "ionic_permittivity": null, "refractive_index": 2.48, "principal_refractive_indices": [2.409, 2.504, 2.522], "birefringence": 0.114, "reflectance_below_the_gap": 0.181, "electronic_polarisability_Å3_per_formula_unit": 30.3, "static_permittivity_tensor": null, "electronic_permittivity_tensor": [[6.33, 0, -0.14], [0, 6.27, 0], [-0.14, 0, 5.84]], "born_charges_e": [{"site": "Ba", "mean": 3.0, "tensor": [[2.59, 0, -0.05], [0, 2.54, 0], [-0.27, 0, 3.88]]}, {"site": "La", "mean": 3.82, "tensor": [[4.59, 0, -0.34], [0, 3.73, 0], [0.04, 0, 3.15]]}, {"site": "Ga", "mean": 2.18, "tensor": [[2.52, 0, 0.05], [0, 2.09, 0], [-0.22, 0, 1.93]]}, {"site": "Se1", "mean": -2.3, "tensor": [[-2.79, 0, 0.26], [0, -1.65, 0], [0.49, 0, -2.46]]}, {"site": "Se2", "mean": -2.31, "tensor": [[-2.54, 0, -0.22], [0, -1.97, 0], [-0.32, 0, -2.41]]}, {"site": "Se3", "mean": -2.2, "tensor": [[-2.18, -0.31, 0.15], [-0.2, -2.37, -0.2], [0.14, -0.15, -2.05]]}], "infrared_active_frequencies_cm-1": [-43, 54, 66, 68, 89, 101, 106, 106, 115, 117, 125, 139, 158, 174, 215, 245, 261, 273], "permittivity_that_each_adds": null, "other_optical_frequencies_cm-1": [29, 56, 61, 66, 71, 72, 74, 83, 95, 103, 109, 116, 122, 131, 138, 157, 166, 214, 247, 259, 272], "highest_polar_longitudinal_frequency_cm-1": 283}, "ground_state": {"method": "r²SCAN+rVV10", "program": "dft", "energy_above_hull_meV_per_atom": 15, "magnetic_order": "none"}, "notes_on_the_results": {"notes": ["The static permittivity is too unsure to count as a result. A vibration at Γ is imaginary, at 43i cm⁻¹, so in r²SCAN+rVV10 the crystal would distort, unless zero-point motion or heat holds it. The ions' response holds only at a minimum. Moving the atoms along the vibration at 43i cm⁻¹ would lower the space group to P2_1. From the electrons and the real vibrations alone, the static permittivity would be 11.3 along b, and from 12.1 to 14.1 in the plane of a and c, with a mean of 12.5. That leaves out a polar vibration that came out imaginary or at zero, so a real crystal's value may be far higher for a field along that vibration's dipole.", "The lowest optical vibration's kinetic energy is 79% Se and 19% La, and the highest one's 55% Ga and 42% Se.", "By site, the lowest vibration's kinetic energy is 68% Se2 and 19% La.", "The structure's symmetry forbids piezoelectricity."]}, "run_times": {"this_property": ["r²SCAN+rVV10 finite-difference Γ-point phonons with their ground state (14 atoms, 36 k-points): 2.0 min on 16 vCPUs (AMD EPYC).", "r²SCAN DFPT permittivity and Born charges with their ground state (14 atoms, 36 k-points, 120-point k-mesh for the density and further k-points of its own for the field's response): 2.1 min on 16 vCPUs (AMD EPYC).", "Together these used 66 vCPU-minutes."]}}